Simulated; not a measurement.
{"formula": "AgPdF6", "space_group": "P-1", "property": "lattice thermal conductivity", "of": {"temperature_K": 600}, "method": {"name": "the phonons' Boltzmann equation with three-phonon, four-phonon and isotope scattering but none by spins, and wave-like tunnelling between branches, on forces from r²SCAN", "program": "The DFT code, phono3py 4.13 and FourPhonon 1.3, with our own scripts for the force constants", "known_error": "In our tests near 300 K, some in PBEsol, crystals that were too anharmonic for this method or had imaginary modes came out at 0.3 to 4 times the measured value."}, "notes": ["Those differ slightly, which adds to the error of any difference between the runs, and can by itself fail a check.", "The forces are those of the ferromagnetic state that was calculated, at 0 K. Heat that the spins carry is left out, and so is their scattering of phonons. That scattering would lower the lattice's part, above all where the spins are disordered. In our test at 300 K, MnF₂, MnO and MnTe, and NiO and Fe₂O₃ with a U, came out at 0.7 to 1.4 times their measured conductivities, but Cr₂O₃ at 3.4 times.", "An element's sites are numbered in the order in which the structure lists them.", "Wavevectors q are in the reciprocal axes of the conventional cell.", "The remaining notes are on the crystal's structure and ground state.", "r²SCAN can choose the wrong magnetic order, or give one to a crystal that really has none."], "caution": "Some of these results are doubtful; see the notes after them.", "structure": {"cell": {"a": 4.973, "b": 5.037, "c": 10.033, "alpha": 77.1, "beta": 77.61, "gamma": 60.98}, "sites": [["Ag", "1a", 0, 0, 0], ["Ag", "1h", 0.5, 0.5, 0.5], ["Pd", "2i", 0.2019, 0.2856, 0.2497], ["F", "2i", 0.0768, 0.6717, 0.8687], ["F", "2i", 0.138, 0.437, 0.6328], ["F", "2i", 0.1579, 0.951, 0.3626], ["F", "2i", 0.2607, 0.6265, 0.1361], ["F", "2i", 0.4654, 0.9791, 0.8658], ["F", "2i", 0.4898, 0.2318, 0.3672]], "relaxed_in": "r²SCAN", "starting_structure": "a measured one from the Crystallography Open Database"}, "values": {"conductivity_W_per_m_K": null}, "ground_state": {"method": "r²SCAN", "program": "dft", "energy_above_hull_meV_per_atom": 0, "magnetic_order": "ferromagnetic"}, "notes_on_the_results": {"notes": ["The conductivity isn't settled, since at 600 K the calculated widths of its phonons are on average 8.6% of their frequencies, and we trust this perturbation theory only up to 8%. The fitted force constants give no imaginary phonon.", "The solution itself came to 1.31 W/(m K), as a mean over directions. That and the figures below may be far off, and count as no values. In our tests, crystals that were too anharmonic mostly came out at 0.4 to 0.9 times their measured conductivities, but CuI at 4 times. The force constants were fitted to the forces in 142 randomly displaced supercells, with Born charges found by perturbation theory with PBEsol+U, on the crystal as relaxed in that, with a U of 5 eV on Ag.", "By direction, the solution came to 1.23 W/(m K) along a, 1.30 along b and 1.55 along c, and its principal values are 1.06, 1.30 and 1.56. The lowest lies 21° from the normal to b and c.", "The heat capacity is 2.96 MJ/(m³ K). In displacements as large as classical thermal motion's, the cubic forces are 25% of the harmonic ones. The strongest bonds set that figure, which says little of a loosely held atom. Over all the modes, most of which carry little heat, the phonons' widths are on average 8.6% of their frequencies. Four-phonon collisions make 24% of the scattering of those that carry the heat.", "Half of the heat is carried by phonons below 40 cm⁻¹, and nine tenths below 116, in a spectrum that reaches 613 and whose widest gap runs from 368 to 493. Half is carried by free paths of over 5.1 nm, in modes that hold 1.2% of the heat capacity. Half is carried by phonons that are faster than 2.0 km/s, and half by those that live longer than 2.6 ps. These medians follow whichever modes still carry the heat, so more scattering can raise them.", "By frequency, in steps of 25 cm⁻¹ from zero, the shares of the heat are 26, 36, 20, 6, 2, 2, 1, 0, 0 and 0%, with 5% above 250. By branch, counted from the lowest at each wavevector, the first 6 carry 27, 26, 19, 5, 5 and 3%, and the other 42 together 14%.", "These are the 8 modes with the largest shares of the heat on this mesh of 495 wavevectors, each with its number of equivalent wavevectors, its frequency, speed and lifetime, and their joint share: branch 3 at q = (0, 0, 1/5), ×2, 25 cm⁻¹, 3.7 km/s, 11 ps, 2.4%; branch 2 at q = (1/11, 0, 0), ×2, 14 cm⁻¹, 3.3 km/s, 12 ps, 2.1%; branch 2 at q = (0, 1/9, 0), ×2, 17 cm⁻¹, 3.3 km/s, 11 ps, 2.0%; branch 1 at q = (0, 1/9, 0), ×2, 12 cm⁻¹, 2.3 km/s, 18 ps, 1.7%; branch 2 at q = (1/11, 1/9, 0), ×2, 19 cm⁻¹, 3.0 km/s, 10 ps, 1.6%; branch 3 at q = (1/11, 1/9, 0), ×2, 25 cm⁻¹, 3.1 km/s, 8.9 ps, 1.5%; branch 3 at q = (1/11, 0, 0), ×2, 25 cm⁻¹, 3.8 km/s, 6.0 ps, 1.4%; branch 2 at q = (0, 0, 1/5), ×2, 17 cm⁻¹, 2.9 km/s, 8.4 ps, 1.2%. The modes nearest Γ also stand for the longer waves that the mesh misses, so their shares, and those of the lowest frequencies, depend on the mesh. The four-phonon rates are sampled at random, so the lifetime and share of a mode that is scattered mostly that way can be far off.", "It would be 24% higher without four-phonon scattering, the same with one isotope of each element, and the same by relaxation times. Tunnelling between modes gives 36% of it, or 0.48 W/(m K), which is left out of the shares of the heat above. Our own correction for the longest sound waves, which phono3py's mesh samples poorly, gives 8% of the conductivity. In grains of 100 nm, whose walls scatter every phonon, it is 1.22 W/(m K), or 93% as much. That includes 0.48 W/(m K) of tunnelling, which was calculated again with the walls' scattering added to the modes' widths. Of the heat in those grains, tunnelling aside, half is carried below 44 cm⁻¹ and nine tenths below 128, and the lowest three branches carry 70%. With tunnelling, the conductivity within such a grain is 1.15 W/(m K) along a, 1.21 along b and 1.45 along c. Tunnelling isn't calculated again for the mean values without four-phonon scattering and with one isotope of each element, but is held at 0.48 W/(m K).", "By the fitted force constants, the lowest optical mode at Γ is 55 cm⁻¹, with 53% of its kinetic energy on F (11% on F5 and 10% on F3) and 47% on Pd; and the lowest mode of the waves that double the cell, at q = (0, 0, 1/2), is 30 cm⁻¹, moving the atoms mostly along a, with 40% of its kinetic energy on F, 35% on Pd and 25% on Ag (25% on Ag2). Under 40 cm⁻¹ the fit can be off by tens of cm⁻¹, and can hide a weak instability. A mode can be low because its atoms are heavy, so these shares needn't show which atom is held most loosely.", "At 600 K its phonons are strongly damped. Heat then also shifts their frequencies, which is left out, and can change the value by a third or more.", "A separate calculation of its harmonic spectrum, by frozen waves, found no imaginary mode at its own wavevectors.", "The remaining notes are on the crystal's structure and ground state.", "Without a U, the gap in r²SCAN of a compound with moments on an open d shell can be several times too narrow."]}, "run_times": {"this_property": ["Drawing of randomly displaced supercells: 3 s on 4 vCPUs (Intel Xeon).", "r²SCAN single point, 145 runs (spin-polarised): from 14 s (48 atoms, 2×2×2 k-mesh) to 67 s (80 atoms, 8 k-points) on 16 vCPUs (AMD EPYC), summing to 91 min.", "r²SCAN single point (80 atoms, 8 k-points, spin-polarised): 3.0 min on 16 vCPUs (AMD EPYC).", "PBEsol+U single point, 4 runs (16 atoms, spin-polarised): from 11 s (24 k-points, light settings) to 34 s (60 k-points) on 4 vCPUs (AMD EPYC), summing to 88 s.", "PBEsol+U single point, 2 runs (16 atoms, 192 k-points, spin-polarised): 22 to 26 s each on 16 vCPUs (AMD EPYC).", "PBEsol+U search for the lowest filling of the orbitals, 2 runs (16 atoms, 12 k-points, spin-polarised, light settings): 9 to 38 s each on 4 vCPUs (AMD EPYC).", "PBEsol+U relaxation (16 atoms, 96 k-points, spin-polarised, 8 steps): 32 s on 16 vCPUs (AMD EPYC).", "PBEsol+U single point with band energies, 2 runs (16 atoms, 192 k-points, spin-polarised): 17 s (bands at 44 k-points) and 56 s (bands at 349 k-points) on 16 vCPUs (AMD EPYC).", "PBEsol+U DFPT permittivity and Born charges with their ground state (16 atoms, 192 k-points, 384-point k-mesh for the field's response in a reduced basis, spin-polarised): 5.7 min on 32 vCPUs (AMD EPYC).", "phono3py and FourPhonon, phonon Boltzmann transport with three-phonon scattering and randomly sampled four-phonon processes, after a fit of force constants to given forces (16 atoms, 495 three-phonon q-points): 12 min on 16 vCPUs (AMD EPYC).", "Together these used 32 vCPU-hours."]}}